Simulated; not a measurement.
{"formula": "Ba(PF6)F", "space_group": "P-1", "property": "electric field gradients and quadrupole couplings", "method": {"name": "r²SCAN", "program": "dft", "known_error": "In our tests on 74 crystals, 83 quadrupole couplings of various elements lay typically 10% from the measured ones, and within 25% four times in five, though small ones can be far off."}, "notes": ["The gradients are for atoms at rest. Vzz is the tensor's principal value of largest size. A coupling is the size of eQVzz/h, for the isotope's tabulated quadrupole moment Q (Stone, IAEA, INDC(NDS)-0833, 2021). A site's number counts its element's sites in the structure's order.", "The remaining notes are on the crystal's structure and ground state.", "The gap of a halide in r²SCAN is typically 25 to 35% too narrow, by our tests."], "caution": "Some of these results are doubtful; see the notes after them.", "structure": {"cell": {"a": 4.705, "b": 7.306, "c": 7.516, "alpha": 106.23, "beta": 102.12, "gamma": 90.3}, "sites": [["Ba", "2i", 0.1691, 0.3317, 0.2772], ["P", "2i", 0.3576, 0.1907, 0.7951], ["F", "2i", 0.1096, 0.0691, 0.8459], ["F", "2i", 0.1492, 0.1808, 0.5941], ["F", "2i", 0.2149, 0.386, 0.8942], ["F", "2i", 0.2837, 0.5905, 0.5946], ["F", "2i", 0.3951, 0.6865, 0.2478], ["F", "2i", 0.4367, 0.7954, 0.9973], ["F", "2i", 0.5048, 0.0045, 0.2964]], "relaxed_in": "r²SCAN", "starting_structure": "a guess, made by putting other elements into another crystal's structure, and relaxing or resizing it with learned potentials"}, "values": {"sites": {"Ba": {"Vzz_1e21_V_per_m2": 13.5, "asymmetry": 0.9, "Vzz_axis": "at 88° to its shortest bond (to F)", "isotope": "137Ba", "quadrupole_coupling_size_MHz": 76.9, "highest_NQR_line_MHz": 43.4}, "P": {"Vzz_1e21_V_per_m2": -0.167, "asymmetry": 0.34}, "F1": {"Vzz_1e21_V_per_m2": 19.1, "asymmetry": 0.13}, "F2": {"Vzz_1e21_V_per_m2": 19.7, "asymmetry": 0.04}, "F3": {"Vzz_1e21_V_per_m2": 19.0, "asymmetry": 0.13}, "F4": {"Vzz_1e21_V_per_m2": -1.26, "asymmetry": 0.27}, "F5": {"Vzz_1e21_V_per_m2": 19.8, "asymmetry": 0.02}, "F6": {"Vzz_1e21_V_per_m2": 18.9, "asymmetry": 0.1}, "F7": {"Vzz_1e21_V_per_m2": 19.9, "asymmetry": 0.03}}}, "ground_state": {"method": "r²SCAN", "program": "dft", "energy_above_hull_meV_per_atom": 0, "magnetic_order": "none"}, "notes_on_the_results": {"notes": ["Where the asymmetry is near 1, Vzz's sign and axis say little."]}, "run_times": {"this_property": ["r²SCAN single point with electric field gradients (18 atoms, 160 k-points): 13 s on 16 vCPUs (AMD EPYC)."]}}